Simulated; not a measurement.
{"material": "amorphous SiO₂/largely crystalline HfO₂ with an oxide layer of 75% Al and 25% Hg", "family": "dipole layers between amorphous silica and largely crystalline hafnia", "design": {"dopant": "Al", "codopant": "Hg", "share": 25}, "added_cations_1e14_per_cm2": {"Al": 5.44, "Hg": 1.81}, "method": "Learned potentials made this structure. NEP89 quenched the two films, and PET-MAD relaxed them, and then, with every mass set to 25 u, melted the middle of the stack at 5000 K, held it at 3200 K for 4.5 ps, cooled it to 1400 K in 9 ps and then to 100 K, and relaxed it. r²SCAN at 500 eV (PAW, Γ point, dipole correction) then relaxed it for up to 12 steps, towards 0.12 eV/Å. Atoms tagged 0 stayed where the potentials put them, and those tagged 2 moved as one body. The undoped stacks' and crystalline oxides' values were calculated beforehand in the DFT code, with the same PAW files. A threshold shift is the vacuum step of a blank, which is the same stack with a layer of HfO₂, less this stack's.", "check_against_measurements": "This method missed its check: for six elements, differences between mean shifts were 0.32 V off, where 0.25 was allowed and predicting no change gives 0.44. That supports a large change's direction, and not its size. The other quantities are unchecked. Measured with Al alone, in other stacks: +40 mV for each 10¹⁴/cm² (Suarez-Segovia et al., IEEE Electron Device Letters), and +0.12 V for 0.56 nm of its oxide (Zheng et al., IEEE Transactions on Electron Devices, 2022). No measured shift was compared for Hg.", "limits": "There is no silicon channel, gate metal or fixed charge, and the layer was put at the interface by hand. The potentials have no explicit long-range electrostatics. PET-MAD's energies favour large dipoles more than r²SCAN's do, so it probably exaggerates differences between layers. The slab's free faces can set its gap. The melt's height is fixed by an assumed volume for each oxide, which the added thickness mostly repeats.", "note": "This is one small glass. Its step scatters from glass to glass by 0.6 to 1.2 V, depending on the layer, so only the mean of many is a prediction. A state's shares are as the DFT code divides it among the atoms, and another division would give other shares.", "zero_of_the_shifts": "The blank only adds HfO₂ to HfO₂, which should shift nothing, yet its vacuum step lies 0.26 ± 0.05 V from that of the stack with no layer, for an unknown cause. So the zero of these shifts is unsure by about that much, and those from the blank were mostly more negative than the measured ones.", "threshold_shift_of_all_cells_V": {"mean": -0.363, "standard_error": 0.088, "cells": 101, "mean_from_the_stack_with_no_layer": -0.082}, "r2SCAN": {"vacuum_step_hafnia_less_silica_eV": -0.229, "slab_gap_eV": 1.264, "highest_filled_state_shares": {"O": 0.95, "Si": 0.0, "Hf": 0.05, "Al": 0.0, "Hg": 0.0}, "lowest_empty_state_shares": {"O": 0.46, "Si": 0.01, "Hf": 0.03, "Al": 0.02, "Hg": 0.49}, "threshold_shift_V": -1.364, "largest_force_left_eV_per_angstrom": 0.662, "dopants": {"Al": {"effective_coordination_number": 4.03, "oxygen_bond_angstrom": 1.769, "share_of_its_oxygens_on_Si": 0.19, "share_of_its_oxygens_on_Hf": 0.71}, "Hg": {"effective_coordination_number": 2.54, "oxygen_bond_angstrom": 2.144, "share_of_its_oxygens_on_Si": 0.6, "share_of_its_oxygens_on_Hf": 0.2}}, "Si_O_Si_bridges": 43, "oxygens_on_one_Si": 10, "O_O_bonds": 0}, "structure_from_the_learned_potentials": {"cell_angstrom": [10.5, 10.5, 29.0], "elements": "O O O Si O O Si O O Si Si Si O O Si Si O Si O Si O Si Si Si O O Si O Si O O O Si Si O O Si O O Si O O Si O O O O O O O O O O Si O Si Si O O Si O O O O O O O O Si O O O O O O O Hf Hf Hf Hf Hf Hf O Hf O Hf O O O O Hf O Hf O O O Hf O O Hf O O O O O O Hf Hf O O O O Hf Hf O O O O O O O O O O Hf O O O O O Hf Hf Hf Hf O Hf O Hf O O O O O Hf O Al Al Al O Al O Hg O Al Hg O O Al O O O O O", "tags": "1001000010000011101111011111001000101000010000101111001100011000011101012112222121111112122211222211221111112121212121112122212122112222121212211111111111111111111", "positions_angstrom": [[0.23, 7.651, 12.384], [1.394, 6.51, 7.613], [8.62, 4.161, 5.356], [0.427, 6.597, 11.209], [8.257, 10.079, 8.896], [5.277, 7.773, 5.828], [3.845, 8.242, 6.396], [9.301, 0.424, 6.794], [5.205, 8.215, 10.406], [4.896, 7.31, 9.106], [1.675, 0.043, 8.982], [8.517, 4.153, 8.484], [9.757, 8.275, 7.527], [2.667, 0.768, 7.944], [7.395, 0.733, 9.763], [6.967, 2.846, 13.39], [5.532, 2.838, 12.632], [6.628, 7.547, 6.682], [4.3, 5.999, 9.876], [2.79, 0.188, 12.007], [4.283, 2.349, 10.25], [8.061, 0.133, 12.508], [4.367, 3.67, 6.399], [5.548, 9.493, 11.303], [8.322, 0.874, 11.081], [10.088, 5.234, 11.628], [8.461, 5.029, 11.527], [4.423, 8.015, 15.168], [2.022, 5.938, 6.231], [6.277, 7.185, 8.248], [5.992, 0.059, 10.203], [3.202, 4.806, 6.264], [3.911, 0.792, 6.934], [8.727, 9.536, 7.445], [3.511, 4.272, 11.774], [3.847, 7.892, 8.0], [8.143, 9.567, 16.301], [3.892, 2.138, 5.976], [4.679, 3.568, 7.988], [0.535, 7.675, 8.334], [0.061, 2.708, 6.525], [7.984, 3.844, 12.576], [7.195, 4.681, 6.026], [7.486, 8.92, 6.614], [1.434, 8.998, 8.578], [0.747, 5.16, 5.514], [7.501, 1.316, 13.472], [3.81, 9.864, 6.153], [10.445, 7.131, 9.74], [6.737, 2.201, 9.363], [6.831, 9.492, 12.341], [3.105, 1.734, 12.432], [7.202, 4.192, 7.564], [10.064, 4.243, 6.176], [7.719, 6.417, 11.818], [3.485, 5.823, 11.311], [5.148, 2.332, 8.916], [7.341, 6.294, 5.965], [0.371, 0.977, 8.78], [4.132, 2.804, 11.806], [2.273, 0.111, 10.461], [2.702, 7.331, 5.641], [9.688, 4.899, 7.627], [8.979, 2.593, 8.6], [5.714, 4.137, 5.548], [1.959, 6.183, 10.966], [9.348, 0.133, 16.377], [8.195, 4.675, 9.957], [9.943, 1.676, 7.649], [3.963, 6.673, 12.58], [5.21, 1.019, 7.93], [4.249, 9.934, 12.145], [9.963, 0.797, 23.644], [10.244, 1.897, 19.492], [4.722, 1.43, 16.083], [1.214, 3.19, 21.628], [2.967, 4.608, 22.11], [1.214, 1.945, 23.216], [8.22, 7.19, 23.219], [10.046, 5.685, 17.657], [6.466, 4.609, 22.109], [7.133, 5.186, 15.813], [2.789, 10.417, 16.176], [8.308, 7.985, 19.576], [1.469, 4.936, 17.742], [1.665, 8.285, 19.188], [9.009, 5.788, 15.959], [8.225, 8.439, 21.637], [2.802, 4.295, 20.084], [1.216, 5.718, 21.829], [9.967, 9.854, 22.122], [1.218, 8.44, 21.636], [8.479, 3.318, 19.235], [10.392, 7.27, 19.001], [9.97, 8.486, 23.599], [2.965, 8.488, 23.592], [8.215, 1.943, 23.214], [2.964, 3.24, 23.584], [4.146, 4.664, 17.753], [6.516, 1.998, 16.926], [9.964, 3.239, 23.59], [4.715, 0.47, 21.825], [9.702, 9.577, 20.029], [2.131, 7.819, 17.183], [6.025, 6.316, 17.107], [7.983, 1.561, 18.33], [3.993, 6.894, 17.157], [9.654, 0.278, 18.439], [4.717, 5.722, 21.821], [6.748, 10.489, 16.222], [6.463, 3.239, 23.58], [6.323, 7.169, 19.612], [2.964, 9.856, 22.118], [4.77, 9.834, 15.901], [2.97, 6.045, 23.637], [6.338, 4.35, 19.9], [8.218, 0.466, 21.83], [10.05, 4.501, 20.051], [5.384, 1.905, 18.513], [3.047, 9.607, 19.997], [2.965, 0.8, 23.64], [6.597, 9.645, 20.055], [1.213, 0.468, 21.831], [4.713, 3.196, 21.626], [6.465, 9.857, 22.118], [9.761, 3.712, 17.771], [6.467, 6.046, 23.637], [7.071, 3.946, 17.535], [8.221, 3.19, 21.628], [8.218, 5.719, 21.825], [4.911, 8.702, 19.617], [4.44, 3.405, 19.322], [4.714, 1.946, 23.21], [4.718, 7.192, 23.216], [9.966, 6.044, 23.642], [9.967, 4.605, 22.114], [6.003, 5.803, 14.361], [1.217, 7.191, 23.22], [0.918, 9.836, 17.991], [6.468, 8.488, 23.59], [3.487, 7.164, 19.148], [4.716, 8.444, 21.634], [6.463, 0.799, 23.638], [1.142, 3.396, 19.285], [2.711, 2.275, 18.394], [0.361, 9.091, 13.393], [3.028, 1.638, 16.692], [6.575, 5.659, 18.682], [6.904, 3.227, 15.009], [4.404, 6.49, 14.228], [7.853, 8.354, 15.327], [0.703, 5.248, 14.312], [0.544, 8.676, 15.052], [1.436, 9.249, 16.363], [7.979, 7.458, 13.518], [8.254, 9.025, 17.876], [4.809, 8.876, 17.581], [2.728, 4.41, 16.575], [8.309, 5.973, 18.746], [9.325, 9.909, 13.097], [3.373, 5.724, 15.538], [1.744, 10.04, 12.973], [2.374, 2.944, 15.81]]}, "structure_after_r2SCAN": {"cell_angstrom": [10.5, 10.5, 29.0], "elements": "O O O Si O O Si O O Si Si Si O O Si Si O Si O Si O Si Si Si O O Si O Si O O O Si Si O O Si O O Si O O Si O O O O O O O O O O Si O Si Si O O Si O O O O O O O O Si O O O O O O O Hf Hf Hf Hf Hf Hf O Hf O Hf O O O O Hf O Hf O O O Hf O O Hf O O O O O O Hf Hf O O O O Hf Hf O O O O O O O O O O Hf O O O O O Hf Hf Hf Hf O Hf O Hf O O O O O Hf O Al Al Al O Al O Hg O Al Hg O O Al O O O O O", "tags": "1001000010000011101111011111001000101000010000101111001100011000011101012112222121111112122211222211221111112121212121112122212122112222121212211111111111111111111", "positions_angstrom": [[0.583, 7.469, 12.4], [1.394, 6.51, 7.613], [8.62, 4.161, 5.356], [0.502, 6.433, 11.156], [8.257, 10.079, 8.896], [5.277, 7.773, 5.828], [3.845, 8.242, 6.396], [9.301, 0.424, 6.794], [5.145, 8.222, 10.419], [4.896, 7.31, 9.106], [1.675, 0.043, 8.982], [8.517, 4.153, 8.484], [9.757, 8.275, 7.527], [2.667, 0.768, 7.944], [7.372, 0.732, 9.724], [7.009, 2.725, 13.292], [5.623, 2.484, 12.507], [6.628, 7.547, 6.682], [4.299, 5.976, 9.825], [2.757, 0.254, 11.987], [4.229, 2.332, 10.215], [8.066, 0.09, 12.432], [4.367, 3.67, 6.399], [5.489, 9.528, 11.274], [8.282, 0.885, 11.046], [9.999, 5.261, 11.728], [8.396, 5.013, 11.497], [4.205, 7.968, 14.94], [2.022, 5.938, 6.231], [6.277, 7.185, 8.248], [5.967, 0.048, 10.156], [3.202, 4.806, 6.264], [3.911, 0.792, 6.934], [8.727, 9.536, 7.445], [3.834, 4.287, 11.865], [3.847, 7.892, 8.0], [7.911, 9.519, 16.067], [3.892, 2.138, 5.976], [4.679, 3.568, 7.988], [0.535, 7.675, 8.334], [0.061, 2.708, 6.525], [7.926, 3.828, 12.522], [7.195, 4.681, 6.026], [7.486, 8.92, 6.614], [1.434, 8.998, 8.578], [0.747, 5.16, 5.514], [7.732, 1.282, 13.481], [3.81, 9.864, 6.153], [10.497, 7.128, 9.78], [6.723, 2.216, 9.382], [6.75, 9.547, 12.339], [3.059, 1.794, 12.409], [7.202, 4.192, 7.564], [10.064, 4.243, 6.176], [7.582, 6.379, 11.691], [3.472, 5.725, 11.217], [5.148, 2.332, 8.916], [7.341, 6.294, 5.965], [0.371, 0.977, 8.78], [4.201, 2.741, 11.777], [2.265, 0.111, 10.457], [2.702, 7.331, 5.641], [9.688, 4.899, 7.627], [8.979, 2.593, 8.6], [5.714, 4.137, 5.548], [1.899, 5.703, 10.833], [9.169, 0.019, 16.084], [8.216, 4.686, 9.941], [9.943, 1.676, 7.649], [3.702, 6.751, 12.419], [5.21, 1.019, 7.93], [4.206, 9.99, 12.139], [9.734, 0.7, 23.368], [9.948, 1.796, 19.316], [4.502, 1.406, 15.789], [0.985, 3.094, 21.352], [2.738, 4.511, 21.833], [0.985, 1.848, 22.94], [7.991, 7.093, 22.943], [9.87, 5.547, 17.664], [6.237, 4.512, 21.832], [6.97, 5.173, 15.588], [2.54, 10.405, 15.861], [7.991, 7.946, 19.321], [1.253, 4.855, 17.478], [1.412, 8.266, 18.993], [9.053, 5.585, 15.68], [7.996, 8.342, 21.36], [2.566, 4.168, 19.802], [0.987, 5.621, 21.552], [9.738, 9.757, 21.846], [0.988, 8.343, 21.359], [8.238, 3.143, 19.018], [10.174, 7.2, 18.825], [9.741, 8.389, 23.322], [2.736, 8.391, 23.316], [7.986, 1.846, 22.938], [2.734, 3.144, 23.308], [3.942, 4.646, 17.5], [6.276, 1.95, 16.665], [9.735, 3.142, 23.313], [4.486, 0.373, 21.549], [9.467, 9.498, 19.75], [1.882, 7.79, 16.944], [5.786, 6.276, 16.794], [7.732, 1.461, 18.032], [3.74, 6.874, 16.94], [9.412, 0.198, 18.184], [4.488, 5.625, 21.544], [6.517, 10.418, 15.895], [6.234, 3.142, 23.304], [6.017, 7.076, 19.304], [2.734, 9.759, 21.842], [4.524, 9.794, 15.63], [2.741, 5.948, 23.361], [6.123, 4.281, 19.626], [7.988, 0.369, 21.553], [9.832, 4.48, 19.714], [5.149, 1.858, 18.262], [2.812, 9.572, 19.732], [2.736, 0.703, 23.364], [6.391, 9.533, 19.766], [0.984, 0.371, 21.555], [4.484, 3.099, 21.349], [6.236, 9.76, 21.841], [9.509, 3.558, 17.551], [6.238, 5.949, 23.36], [6.807, 3.926, 17.274], [7.992, 3.094, 21.351], [7.989, 5.622, 21.549], [4.665, 8.651, 19.357], [4.257, 3.354, 19.092], [4.485, 1.849, 22.934], [4.489, 7.095, 22.939], [9.737, 5.947, 23.365], [9.738, 4.509, 21.837], [5.746, 5.687, 14.182], [0.988, 7.094, 22.944], [0.705, 9.827, 17.773], [6.239, 8.391, 23.313], [3.22, 7.13, 18.903], [4.487, 8.347, 21.357], [6.234, 0.702, 23.362], [0.921, 3.223, 19.053], [2.407, 2.238, 17.994], [0.368, 9.065, 13.171], [2.791, 1.635, 16.309], [6.312, 5.579, 18.378], [6.793, 3.193, 14.852], [4.16, 6.435, 14.041], [7.727, 8.196, 15.194], [0.198, 6.256, 14.429], [0.41, 8.571, 14.841], [1.241, 9.25, 16.189], [7.697, 7.417, 13.363], [7.994, 9.022, 17.637], [4.541, 8.864, 17.322], [2.537, 4.352, 16.367], [8.013, 6.008, 18.344], [9.289, 9.671, 12.823], [2.975, 5.727, 15.268], [1.672, 10.133, 12.94], [2.2, 2.98, 15.43]]}, "run_times": ["melt and quench of 2 cells with the learned potential PET-MAD, 64 runs (163 atoms): 2,232 to 5,127 s each on 4 vCPUs (AMD EPYC, Intel Xeon).", "r²SCAN relaxation, 123 runs (163 atoms): 96 to 1,731 s each on 16 vCPUs (AMD EPYC, Intel Xeon).", "HSE06 single point, 3 runs (163 atoms): 412 to 767 s each on 16 vCPUs (AMD EPYC, Intel Xeon)."]}